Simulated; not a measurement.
{"formula": "PtTe2", "space_group": "P-3m1", "property": "relaxed structure and formation energy", "method": {"name": "r²SCAN+rVV10", "program": "our DFT code", "known_error": "On layered crystals in our tests, it missed measured formation enthalpies by 0.08 eV per atom and volumes by 1.9% on average. Its competing phases and elements may have used one too. Put on one zero, their energies agreed within 0.13 meV per atom in nine of ten, but about one magnetic run in fifty ended in another state."}, "notes": ["A learned potential took the relaxation's first steps, and DFT finished it. No distortion of lower symmetry was looked for, except any that an order of spins or orbitals brings, so the crystal may be unstable against one.", "The values with spin–orbit coupling rest on a further run, with no atom moved. All the others leave it out. In our tests on six compounds, our DFT code and VASP differed by 0.01 eV per atom on average in the coupling's effect on the formation energy.", "The hull is built from a list of measured and predicted phases of these elements, in the same method. Most of those were relaxed by a learned potential and then loosely by DFT, which in a few left the potential's cell as it was.", "In our tests the cohesive energies of 22 transition metals missed by 0.4 eV per atom on average, and a compound carries its elements' errors in proportion.", "The states at the Fermi level are averaged over about 0.1 eV.", "The formation energy is relative to fcc Pt and trigonal Te.", "Our list of phases has no other structure of this formula, so none was compared."], "structure": {"cell": {"a": 4.041, "c": 5.301}, "sites": [["Pt", "1a", 0, 0, 0], ["Te", "2d", "1/3", "2/3", 0.2569]], "relaxed_in": "r²SCAN+rVV10", "before_relaxation": {"source": "a measured one from the Crystallography Open Database", "space_group": "P-3m1", "cell": {"a": 4.026, "c": 5.221}, "sites": [["Pt", "1a", 0, 0, 0], ["Te", "2d", "1/3", "2/3", 0.254]]}}, "values": {"formation_energy_eV_per_atom": -0.427, "energy_above_hull_meV_per_atom": 0, "cohesive_energy_eV_per_atom": 4.14, "band_gap_eV": 0.0, "states_at_fermi_level_per_eV_per_atom": 0.4, "unenhanced_sommerfeld_coefficient_mJ_per_K2_per_mol_of_atoms": 0.95, "density_g_per_cm3": 9.97, "volume_Å3_per_atom": 24.99, "magnetic_order": "none", "formation_energy_with_spin_orbit_eV_per_atom": -0.4, "band_gap_with_spin_orbit_eV": 0.0, "states_at_fermi_level_with_spin_orbit_per_eV_per_atom": 0.42, "dimensions_of_bonding": 2, "is_polar": false, "nearest_neighbours_Å": {"Pt–Te": 2.7}, "neighbours": {"Pt": "6 Te at 2.70 Å [PtTe₆ octahedron, angles 83 to 97°]", "Te": "3 Pt at 2.70 Å"}, "lowest_mixture_of_other_formulas": [{"formula": "Pt2Te3", "space_group": "R-3m", "share_of_atoms": 0.714, "formation_energy_eV_per_atom": -0.415, "structure_is_from": "the Materials Project"}, {"formula": "PtTe5", "space_group": "P2/m", "share_of_atoms": 0.286, "formation_energy_eV_per_atom": -0.175, "structure_is_from": "Alexandria"}], "energy_above_that_mixture_meV_per_atom": -80}, "measured": ["Measured at an unlisted temperature: a = 4.026 Å and c = 5.221 Å (Acta Chemica Scandinavica 19, 257, 1965; COD 1537197). The relaxed volume is 2.3% larger. In the measured cell, the relaxed fractional coordinates put every atom within 0.02 Å of its measured place.", "The measured enthalpy of formation is −0.28 eV per atom, at 298 K, taken here to be of the form with space group P-3m1 (quoted by Chareev et al., 2023).", "The measured topological class is that of a semimetal whose bands touch, a type-II Dirac semimetal, at about 20 K, by angle-resolved photoemission, on a single crystal (Yan et al., Nature Communications, 2017).", "The measured heat capacity is 25.04 J/(K·mol of atoms), at 298.15 K, by relaxation and adiabatic calorimetry (Chareev et al., 2023).", "The measured standard entropy is 40.5 J/(K·mol of atoms), at 298.15 K, by relaxation and adiabatic calorimetry (Chareev et al., 2023).", "The measured plasma energy is 3.43 eV, in the basal plane, at 10 K, from infrared reflectivity, on a single crystal (Lee et al., arXiv:2610.30978, 2026).", "The measured binding energy of the core level of its Pt atoms is 72.5 eV, for the 4f7/2 line, counted from the Fermi level, by x-ray photoemission, on a single crystal (Ghosh et al., arXiv:1808.08947, 2018).", "A measured enthalpy of formation is usually for about 298 K, and from the elements in their standard states. It includes zero-point motion and the heat that the compound and its elements take up from 0 K, which a calculated formation energy leaves out.", "Measured on PtTe2 (layered 1T, P-3m1): band gap 0.5 eV (monolayer, scanning tunneling spectroscopy).", "Measured on PtTe2 (1T monolayer, P-3m1): band gap 0.51 eV (monolayer, film, scanning tunneling spectroscopy).", "Measured: density 9.8 g/cm³ (CdI2 type, single crystal, slightly Pt-deficient, trace S, hydrostatic weighing).", "Measured: density 10.16 g/cm³ (moncheite).", "Measured: formation enthalpy -81 kJ/mol (powder, 298.15 K, calorimetry).", "Measured: formation enthalpy -14 kcal/mol (298 K).", "Measured: formation enthalpy -14 kcal/mol, or -0.202 eV/atom (298 K).", "Measured: volume 24.43 Å³/atom (diffraction)."], "notes_on_the_results": {"notes": ["Through its 6 Te, Pt shares edges with 6 Pt.", "The strongest bonds, judged by their lengths, form layers, and the shortest contact between those is Te–Te at 3.48 Å.", "The relaxed crystal is itself among the listed phases, one from the Materials Project, and the Materials Project or the COD lists a sample in its space group.", "No lower state came from starting with parallel spins."]}, "run_times": {"relaxation_and_ground_state": ["Our DFT code, r²SCAN+rVV10 single point, 4 runs (3 atoms): from 4 s (144 k-points, spin-polarised) to 9 s (525 k-points, spin-polarised, light settings) on 4 vCPUs, summing to 23 s.", "Our DFT code, r²SCAN+rVV10 relaxation, 2 runs (3 atoms): 8 s (486 k-points, 8 steps) and 58 s (3,757 k-points, 6 steps) on 4 vCPUs.", "Our DFT code, r²SCAN+rVV10 single point with band energies (3 atoms, 800 k-points, bands at 359 k-points): 8 s on 4 vCPUs (AMD EPYC 9R45).", "Our DFT code, r²SCAN+rVV10 single point with density of states (3 atoms, 2,156 k-points): 14 s on 4 vCPUs (Intel Xeon Platinum 8488C).", "Our DFT code, r²SCAN+rVV10+SOC single point with density of states (3 atoms, 2,156 k-points): 9 s on 16 vCPUs (AMD EPYC).", "Together these used 9.8 vCPU-minutes."]}}